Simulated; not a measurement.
{"formula": "GeSiS3", "space_group": "P2_1/c", "property": "point defect", "of": {"defect": "interstitial Si"}, "method": {"name": "r²SCAN+rVV10 supercell at one k-point, searched from several starting structures in PBEsol, corrected for its size, and set against HSE06's band edges", "program": "VASP 6.6.1, with our DFT code for the band edges and the permittivity, and pydefect 0.10.1 for the correction", "known_error": "This sort of defect wasn't checked systematically, but donors' levels deeper than 0.1 eV were 0.4 eV from measured ones on average, and anion vacancies' 0.6 eV; formation energies were 0.5 eV off for Schottky and Frenkel pairs, nearly all in halides, and a like calculation of neutral oxygen vacancies was 0.8 eV off."}, "notes": ["Charges from +4 to −2 were calculated, in a supercell of 60 atoms whose images lie 10.5 Å apart. There, at one mean-value k-point, away from Γ, VASP relaxed 26 defect structures with PBEsol, and then, with r²SCAN+rVV10, the best at each charge that the defect held. A relaxation stops, often at its first step in the second functional, once it is predicted to gain under 4 meV more in the first or 8 meV in the second, and that gain is counted. One that runs out of steps may have up to 50 meV left. The size correction (after Kumagai and Oba) uses a static permittivity of 5.9 to 14.5 by axis.", "The remaining notes are on the crystal's structure and ground state.", "The gap in r²SCAN+rVV10 is typically 20 to 30% too narrow, by our tests."], "caution": "Some of these results are doubtful; see the notes after them.", "values": {"host_band_gap_eV": 2.9, "stable_charges": [3, 2, 0, -1, -2], "transition_levels": [{"charges": "+3/+2", "above_valence_band_eV": 0.06, "below_conduction_band_eV": 2.83}, {"charges": "+2/0", "above_valence_band_eV": 1.14, "below_conduction_band_eV": 1.76}, {"charges": "0/-1", "above_valence_band_eV": 1.99, "below_conduction_band_eV": 0.9}, {"charges": "-1/-2", "above_valence_band_eV": 2.55, "below_conduction_band_eV": 0.35}], "formation_energy_with_fermi_level_at_valence_band_top_eV": {"+4": 0.72, "+3": 0.66, "+2": 0.72, "+1": 2.12, "0": 3.0, "-1": 4.99, "-2": 7.54}, "formation_energy_with_fermi_level_in_mid_gap_eV": 3.0, "growth_for_these_energies": {"favours_the_defect": "most", "chemical_potentials_from_elements_at_0_K_eV": {"Si": -1.06}, "in_equilibrium_with": ["the phases into which the crystal would decompose, in its place", "elemental Ge", "solid SiS₂ from the Materials Project", "solid GeSiS₄ from Alexandria"]}, "unpaired_electrons": {"+3": 1, "+2": 0, "0": 0, "-1": 1, "-2": 0}, "capture_of_a_carrier": {"charge_before": 2, "captures": "electron", "zero_phonon_line_eV": 1.5, "relaxation_energy_eV": 0.71, "mean_phonon_energy_meV": 14, "huang_rhys_factor": 51.2, "classical_barrier_to_nonradiative_capture_eV": 0.22, "emission_peak_if_radiative_eV": 0.78, "emission_width_at_300_K_eV": 0.46}}, "structure": {"cell": {"a": 7.05, "b": 10.491, "c": 6.562, "beta": 107.14}, "sites": [["Ge", "4e", 0.1244, 0.0429, 0.2774], ["Si", "4e", 0.3083, 0.7245, 0.4861], ["S", "4e", 0.0492, 0.664, 0.9], ["S", "4e", 0.2169, 0.5296, 0.4398], ["S", "4e", 0.5084, 0.7355, 0.8039]], "relaxed_in": "r²SCAN+rVV10", "starting_structure": "a calculated one from the Alexandria database"}, "ground_state": {"method": "r²SCAN+rVV10", "program": "our DFT code", "energy_above_hull_meV_per_atom": 26, "magnetic_order": "none"}, "notes_on_the_results": {"notes": ["Aligned by the mean electrostatic potential, HSE06's valence-band top lies 0.27 eV below r²SCAN+rVV10's, and its conduction-band bottom 0.30 eV above r²SCAN+rVV10's, whose gap is 2.33 eV with the supercell's settings. Unless it is said below, a deep level stays put while those edges move, so its depth changes by that edge's shift.", "The level (+2/0) takes more than one electron at once (negative U), and there the charge +1 lies 0.26 eV higher.", "At a charge of +2, it has 4 S at 2.35 to 2.83 Å. At a charge of +3, with one unpaired electron and 39% of the atoms' spin on one Si, it has 3 S at 2.19 to 2.68 Å and 1 Ge at 2.44 Å. At a charge of 0, it has 2 S at 2.09 to 2.28 Å and 1 Si at 2.30 Å, and one S atom has moved 1.1 Å away from it. At a charge of −1, with one unpaired electron and 65% of the atoms' spin on two Ge, it has 2 S at 2.10 to 2.21 Å, 1 Si at 2.35 Å and 1 Ge at 2.53 Å, and one Ge atom has moved 1.5 Å off its site. At a charge of −2, it has 1 S at 2.10 Å, 2 Si at 2.24 to 2.42 Å and 1 Ge at 2.52 Å, and one S atom has moved 1.1 Å away from it.", "These energies put the crystal 26 meV per atom above its competing phases of other formulas, which is within the functional's error, so it is taken as level with them, which narrows the chemical potentials' range or fixes them. From its element at 0 K, whatever else that would form, it costs 1.06 eV less.", "At a charge of +2 the defect can capture an electron from the conduction-band bottom, which frees 1.50 eV. The atoms then move, by 9.0 amu^½ Å in mass-weighted distance, and give 0.71 eV to phonons, so the emission peaks at 0.78 eV. Of that relaxation, 0.07 eV is the correction for the cell's size, mostly for the ions' polarisation beyond it. The motion and its forces are only those within the cell. By the forces that set off that motion, the phonons' mean energy is 14 meV, and so the Huang–Rhys factor is 51. That makes the band 0.23 eV wide at half its height in the cold, and 0.46 eV at 300 K. The two states' parabolas cross 0.22 eV up, which is the classical barrier to capture without light. Any error in HSE06's gap passes into these energies. This capture is at the level (+2/+1), 1.40 eV above the valence-band top and 1.50 eV below the conduction-band bottom. That isn't among the levels above, since the state at a charge of +1 misses being stable by 0.26 eV where it comes nearest. In that state, with one unpaired electron and 65% of the atoms' spin on one Si, one Ge and one S, it has 2 S at 2.33 to 2.39 Å and 1 Ge at 2.73 Å. Stiff modes rule the phonons' mean energy, so the Huang–Rhys factor is a lower bound. In our tests in GaN, this method's emission peaks were 0.15 to 0.9 eV too low.", "At a charge of +4 at least one starting structure didn't settle, or rearranged the whole cell, and is left out. That near the valence-band top, and at so high a charge, (+3/+2) may not lie in the gap at all, given the error of the correction for the cell's size.", "At a charge of +4, where it isn't stable, the last carriers may be the band's own, which only so small a cell holds near the defect. The size correction reaches 2.7 eV, so the energy at a charge of +4 and +3 is less sure. The level (+3/+2) lies inside r²SCAN's own valence band, and would leave the gap if it moved with that edge to HSE06's. By this method, the last hole at a charge of +3 is bound hardly more deeply, if at all, than one that traps itself in the perfect crystal, which gains perhaps 0.18 eV with its self-interaction avoided. So it may belong or pass to the host, and that charge may not be stable. Each charge's spin was chosen at a k-point that splits degenerate levels, and in PBEsol unless another came close there, so a higher one may be the true one. Only its likeliest places were calculated, so a lower one may have been missed. Only the nearest neighbours are listed, so longer bonds may be left out. HSE06 often makes so wide a gap too narrow, by a few tenths of an eV or, in the widest, by over 2 eV, so levels may lie further from one edge or both than is given, and one just inside the true gap may be missed. The edges' error also passes into the formation energies of charged states, and of those with a shallow or localised carrier."]}, "run_times": {"this_property": ["Our DFT code, r²SCAN single point, 2 runs (20 atoms): 10 s (24 k-points) and 17 s (90 k-points) on 4 vCPUs (Intel Xeon 6975P-C).", "Our DFT code, r²SCAN single point with band energies, 3 runs (20 atoms, 24 k-points): from 11 s (bands at 17 k-points) to 36 s (bands at 78 k-points) on 4 vCPUs, summing to 65 s.", "Our DFT code, r²SCAN single point with band energies (20 atoms, 48 k-points, bands at 4 k-points): 3 s on one H100 GPU.", "Our DFT code, HSE06 single point with band energies (20 atoms, 24 k-points, bands at 2 k-points): 3.9 min on 16 vCPUs (AMD EPYC).", "Our DFT code, r²SCAN DFPT Γ-point phonons, permittivity and Born charges with their ground state (20 atoms, 32 k-points, further k-points of its own for the field's response): 2.5 min on 4 vCPUs (AMD EPYC 9R45).", "pydefect, finite-size charge corrections, 29 runs: 2 to 3 s each on 4 vCPUs (AMD EPYC), summing to 76 s.", "Its runs, timed or not, include those on the perfect crystal, and any on an element, but not those behind its hull of competing phases."]}}